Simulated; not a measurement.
{"formula": "La6Pt4Bi", "space_group": "Cmcm", "property": "relaxed structure and formation energy", "method": {"name": "r²SCAN", "program": "dft", "known_error": "On alloys and other crystals with few anions or none in our tests, it missed measured formation enthalpies by 0.05 eV per atom and volumes by 1.5% on average. Its competing phases and elements may have used any of our builds. Put on one zero, their energies agreed within 0.13 meV per atom in nine of ten, but about one magnetic run in fifty ended in another state."}, "notes": ["A learned potential took the relaxation's first steps, and DFT finished it. No distortion of lower symmetry was looked for, except any that an order of spins or orbitals brings, so the crystal may be unstable against one.", "The values with spin–orbit coupling rest on a further run, with no atom moved and the spins started along c. All the others leave it out. In our tests on four compounds of Pb, formation energies lay 0.12 eV per atom below measured enthalpies on average without the coupling, and 0.03 below with it.", "The hull is built from a list of measured and predicted phases of these elements, in the same method. Most of those were relaxed by a learned potential and then loosely by DFT, which in a few left the potential's cell as it was.", "In our tests the cohesive energies of 22 transition metals missed by 0.4 eV per atom on average, and a compound carries its elements' errors in proportion.", "Without spin–orbit coupling, which lowers free atoms of Tl, Pb, Bi and Po, the cohesive energy is too high.", "The states at the Fermi level are averaged over about 0.1 eV.", "A label such as La1 counts that element's sites, in the structure's order.", "The formation energy is relative to double hcp La, fcc Pt and rhombohedral Bi.", "Our list of phases has no other structure of this formula, so none was compared."], "caution": "Some of these results are doubtful; see the notes after them.", "structure": {"cell": {"a": 4.365, "b": 14.147, "c": 21.63}, "sites": [["La", "4a", 0, 0, 0], ["La", "4c", 0, 0.1658, 0.25], ["La", "8f", 0, 0.2682, 0.5827], ["La", "8f", 0, 0.4632, 0.1556], ["Pt", "8f", 0, 0.0976, 0.1235], ["Pt", "8f", 0, 0.3629, 0.041], ["Bi", "4c", 0, 0.8438, 0.25]], "relaxed_in": "r²SCAN", "before_relaxation": {"source": "a calculated one from the Alexandria database", "space_group": "Cmcm", "cell": {"a": 4.363, "b": 14.196, "c": 21.626}, "sites": [["La", "4a", 0, 0, 0], ["La", "4c", 0, 0.1668, 0.25], ["La", "8f", 0, 0.2677, 0.583], ["La", "8f", 0, 0.4637, 0.1561], ["Pt", "8f", 0, 0.0979, 0.1239], ["Pt", "8f", 0, 0.3631, 0.0412], ["Bi", "4c", 0, 0.8448, 0.25]]}}, "values": {"formation_energy_eV_per_atom": -1.156, "energy_above_hull_meV_per_atom": 30, "cohesive_energy_eV_per_atom": 5.57, "band_gap_eV": 0.0, "states_at_fermi_level_per_eV_per_atom": 0.59, "unenhanced_sommerfeld_coefficient_mJ_per_K2_per_mol_of_atoms": 1.39, "density_g_per_cm3": 9.07, "volume_Å3_per_atom": 30.35, "magnetic_order": "ferromagnetic", "kind_of_order_is_decided_in_this_method": false, "net_moment_μB_per_formula_unit": 0.71, "formation_energy_with_spin_orbit_eV_per_atom": -1.12, "band_gap_with_spin_orbit_eV": 0.0, "states_at_fermi_level_with_spin_orbit_per_eV_per_atom": 0.57, "dimensions_of_bonding": 3, "is_polar": false, "nearest_neighbours_Å": {"La–Pt": 2.86, "La–Bi": 3.33}, "neighbours": {"La1": "6 Pt (2 at 3.01 and 4 at 3.05 Å) [octahedron]", "La2": "2 Pt at 2.90 Å (141° apart) and 2 Bi at 3.33 Å", "La3": "5 Pt (1 at 2.99, 2 at 3.00 and 2 at 3.02 Å) and 1 Bi at 3.95 Å", "La4": "3 Pt (1 at 2.86 and 2 at 2.98 Å) and 2 Bi at 3.43 Å", "Pt1 and Pt2": "6 La at 2.86 to 3.05 Å [octahedron, angles 85 to 94°]", "Bi": "8 La (2 at 3.33, 4 at 3.43 and 2 at 3.95 Å) [1 more La at 4.56 Å]"}, "lowest_mixture_of_other_formulas": [{"formula": "La4Pt3", "space_group": "R-3c", "share_of_atoms": 0.636, "formation_energy_eV_per_atom": -1.126, "structure_is_from": "Alexandria"}, {"formula": "LaBi", "space_group": "Fm-3m", "share_of_atoms": 0.182, "formation_energy_eV_per_atom": -1.312, "structure_is_from": "the Materials Project"}, {"formula": "LaPt", "space_group": "Cmcm", "share_of_atoms": 0.182, "formation_energy_eV_per_atom": -1.273, "structure_is_from": "the Materials Project"}], "energy_above_that_mixture_meV_per_atom": 30}, "notes_on_the_results": {"notes": ["The relaxed crystal is itself among the listed phases, one from Alexandria.", "The magnetic order is undecided, since a rougher run with opposed spins, which are slight within the atomic spheres, ended near or below parallel spins and wasn't followed up. DFT often gives a metal weak moments that the real one lacks, so this one's may not be real."]}, "run_times": {"relaxation_and_ground_state": ["The learned potential PET-MAD, first guess at the structure, which DFT may not use (22 atoms): 12 s on 4 vCPUs (AMD EPYC).", "r²SCAN single point, 2 runs (22 atoms): 44 s (54 k-points, light settings) and 64 s (24 k-points, spin-polarised) on 4 vCPUs (Intel Xeon).", "r²SCAN single point, 9 runs: from 27 s (22 atoms, 96 k-points, spin-polarised, light settings) to 2.8 min (44 atoms, 48 k-points, spin-polarised, light settings) on 16 vCPUs, summing to 9.3 min.", "r²SCAN relaxation, 2 runs (22 atoms, 54 k-points): 19 s (4 steps) and 2.5 min (spin-polarised, 5 steps) on 16 vCPUs.", "r²SCAN single point with band energies (22 atoms, 160 k-points, bands at 86 k-points, spin-polarised): 2.2 min on 16 vCPUs (AMD EPYC).", "r²SCAN single point with density of states (22 atoms, 40 k-points, 320-point k-mesh for the density of states, spin-polarised): 2.0 min on 16 vCPUs (Intel Xeon).", "r²SCAN+SOC single point with density of states (22 atoms, 40 k-points, 320-point k-mesh for the density of states): 11 min on 16 vCPUs (Intel Xeon).", "Together these used 7.5 vCPU-hours."]}}